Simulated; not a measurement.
{"formula": "YFePt6", "space_group": "P4/mmm", "property": "plasma frequency and Fermi velocity", "method": {"name": "r²SCAN", "program": "The DFT code and BoltzTraP2 26.3.1", "known_error": "In our tests on 28 metals, its plasma frequencies missed the measured ones by 13% in the median and were mostly too high, most of all in the magnets Fe and FeSn, at 1.7 and 2.6 times the measured."}, "notes": ["BoltzTraP2 interpolated the bands from 160 irreducible k-points. The sums over the Fermi surface are at 300 K, without spin–orbit coupling. The plasma frequency is Drude's, unscreened. All electrons are taken to have one mean free path λ, which isn't calculated. Correlations that make electrons heavier are left out.", "These are the figures of the magnetic order that is given, and can change much with that order.", "The remaining notes are on the crystal's structure and ground state.", "r²SCAN puts the magnetic metals Cr, Fe and Co too low in energy beside many of their compounds, so one that has been made can seem unstable, most of all where that element is among its competing phases.", "r²SCAN can give a metal moments that are too large, or that the real one lacks, and can choose the wrong order."], "values": {"plasma_frequency_eV": 4.04, "rms_fermi_velocity_1e5_m_per_s": 4.03, "resistivity_times_mean_free_path_1e-16_ohm_m2": 13.6, "lowest_plasma_frequency_eV": 3.55, "highest_plasma_frequency_eV": 4.26, "resistivity_times_mean_free_path_along_best_axis_1e-16_ohm_m2": 12.6, "resistivity_times_mean_free_path_along_worst_axis_1e-16_ohm_m2": 16.5, "spin_polarisation_of_current_percent": 5}, "structure": {"cell": {"a": 4.007, "c": 7.956}, "sites": [["Y", "1a", 0, 0, 0], ["Fe", "1b", 0, 0, 0.5], ["Pt", "1c", 0.5, 0.5, 0], ["Pt", "1d", 0.5, 0.5, 0.5], ["Pt", "4i", 0, 0.5, 0.2678]], "relaxed_in": "r²SCAN", "starting_structure": "a calculated one from the Alexandria database"}, "ground_state": {"method": "r²SCAN", "program": "dft", "energy_above_hull_meV_per_atom": 20, "magnetic_order": "ferromagnetic"}, "notes_on_the_results": {"notes": ["The plasma frequency is 4.26 eV in the ab plane and 3.55 along c, with a root mean square of 4.04.", "The resistivity times λ is 12.6 × 10⁻¹⁶ Ω m² in the ab plane and 16.5 along c, with a harmonic mean of 13.6.", "The mean plasma frequency is 2.93 eV for the majority spin and 2.78 eV for the minority spin, which add in squares. In these sums the two spins have 0.30 and 0.32 states per eV and atom, with root-mean-square velocities of 4.21 and 3.86 × 10⁵ m/s. With one relaxation time, the current's spin polarisation is 5%, in favour of the majority spin."]}, "run_times": {"this_property": ["r²SCAN single point with band energies, 3 runs (8 atoms, 648 k-points, spin-polarised): from 12 s (bands at 65 k-points) to 27 s (bands at 320 k-points) on 16 vCPUs, summing to 64 s.", "BoltzTraP2, band interpolation and Boltzmann transport, 2 runs (8 atoms, 16 bands): 10 s (65 irreducible k-points) and 12 s (160 irreducible k-points) on 4 vCPUs (Intel Xeon).", "Together these used 19 vCPU-minutes."]}}